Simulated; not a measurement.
{"formula": "CuCl2·2H2O", "space_group": "Pmna", "property": "magnetic ordering temperature, exchange couplings and magnons", "method": {"name": "r²SCAN+U+rVV10 (U = 3 eV on Cu) fit to collinear orders' energies, with a classical Monte Carlo", "program": "The DFT code and UppASD 6.0.2", "known_error": "Our tests had too few crystals with such spins to give its error."}, "notes": ["The couplings are from the energies of collinear orders, with the relaxed crystal held. 13 runs were made, in cells of up to 36 atoms. The k-meshes have 24 to 54 points.", "The Curie–Weiss temperature is much rougher than an ordering temperature, and can have the wrong sign where couplings compete.", "With the same couplings, quantum spins S would have mean-field and Curie–Weiss temperatures (S + 1)/S times as large as these classical ones.", "With a U the couplings and magnons may still be too strong. Classical spins order too low, which can hide that in the temperature.", "The remaining notes are on the crystal's structure and ground state.", "In our tests on ten oxides and oxychlorides of divalent Cu, the gap in r²SCAN with a U missed measured ones by 0.4 eV on average, and was from 1.0 too narrow to 0.4 too wide.", "r²SCAN+U+rVV10 can choose the wrong magnetic order, or give one to a crystal that really has none."], "caution": "Some of these results are doubtful; see the notes after them.", "values": {"neel_temperature_K": null}, "structure": {"cell": {"a": 7.986, "b": 3.686, "c": 7.234}, "sites": [["Cu", "2a", 0, 0, 0], ["O", "4e", 0.2415, 0, 0], ["H", "8i", 0.1879, 0.1402, 0.4159], ["Cl", "4h", 0, 0.3939, 0.2456]], "relaxed_in": "r²SCAN+U+rVV10 (U = 3 eV on Cu)", "starting_structure": "a measured one from the Crystallography Open Database"}, "measured": ["The measured magnetic order is antiferromagnetic, by magnetic susceptibility, on a powder, at low temperature (Schmitt et al., arXiv:0905.4038, 2009).", "The measured Néel temperature is 4.3 K, by magnetic susceptibility, on a powder (Schmitt et al., arXiv:0905.4038, 2009).", "The measured Weiss temperature is −5.3 K, from the magnetic susceptibility, on a powder (Schmitt et al., arXiv:0905.4038, 2009).", "A real order can be non-collinear, or repeat over a longer distance than any of the few arrangements that are calculated.", "A measured Weiss temperature is the intercept of a fit, and depends on the range that is fitted and on the crystal field as well as on the exchange."], "ground_state": {"method": "r²SCAN+U+rVV10", "program": "dft", "energy_above_hull_meV_per_atom": 0, "magnetic_order": "antiferromagnetic"}, "notes_on_the_results": {"notes": ["The fit is too poor for any of the figures below to be given as a value. Such a misfit comes from couplings of more than two spins, from orbitals that are filled differently in different orders, or from longer couplings than could be fitted.", "They are fitted to E = −Σ J e·e over pairs of unit vectors, so a positive J favours parallel spins. There are 4 couplings, out to 7.2 Å, which take in those of longer bonds. Of the couplings, 3 are too small to tell from none, and taken as none. The model lacks a coupling between spins two steps apart along a row of neighbours, at 7.4 Å, which no order in a merely doubled cell can show. The fit misses the energies by 0.46 meV per spin, where those energies span 1.3 meV per spin. The spins are Cu 1.0 μB, by the orders' net moments.", "The chief couplings in meV, each with the first atom's number of such neighbours and how their spins lie: Cu–Cu −0.25 (2 at 3.69 Å, opposed).", "All of one atom's couplings add up to: Cu +0.50 meV. In such a sum each counts as positive where it favours this order. In the model, parallel spins lie 0.50 meV per spin above this order, with the structure held.", "In the model this order is stable against every small turn, so no spiral, canting or other order lies lower.", "In a classical Monte Carlo (UppASD) it orders at 0.05 K, against 1.9 K in mean field. Its couplings of over a twentieth of the strongest join the spins only into chains. The Monte Carlo's figure then rests on what little holds the order together, and on the shape of the sample that was simulated, so it isn't given as a value. Whether and where the real crystal orders would also depend on quantum fluctuations and on the anisotropy, which is left out. The Curie–Weiss temperature is −1.9 K for these classical spins.", "Magnons, by UppASD's linear spin-wave theory without anisotropy: their band is 1.0 meV wide, and long waves travel at 0.56 km/s in the fastest direction. The long waves' speed in the slowest direction couldn't be settled.", "The remaining notes are on the crystal's structure and ground state.", "Its volume ends 5% smaller than in the measured structure from which it began. The calculation leaves out thermal and zero-point expansion."]}, "run_times": {"this_property": ["r²SCAN+U+rVV10 single point, 12 runs (spin-polarised): from 9 s (18 atoms, 54 k-points) to 13 s (36 atoms, 36 k-points) on 16 vCPUs (AMD EPYC), summing to 2.3 min.", "r²SCAN+U+rVV10 single point (18 atoms, 54 k-points, spin-polarised): 18 s on 4 vCPUs (AMD EPYC).", "UppASD, classical Heisenberg Monte Carlo temperature scan with the model's ground state and spin waves (4 spins and 4 couplings per cell, supercells of some thousands of spins): 26 s on 16 vCPUs (AMD EPYC).", "Together these used 45 vCPU-minutes."]}}